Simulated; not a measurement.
{"formula": "Al5As3S3", "space_group": "Pmm2", "property": "effective masses", "method": {"name": "r²SCAN without spin–orbit coupling or phonons, as the bare bands' conductivity masses, averaged over each edge's carriers at 300 K", "program": "The DFT code and BoltzTraP2 26.3.1", "known_error": "In our tests against HSE06 with spin–orbit coupling, r²SCAN's mean masses were 8% off for the electrons of 12 semiconductors and 13% off for the holes of nine, which were mostly too light."}, "notes": ["A carrier's mass is the harmonic mean over directions.", "The distance to the next band is the least at one k-point, among the states within 0.1 eV of the edge.", "Values are capped at 50 mₑ. A heavier mass is only rough, and the interpolation's noise can make it far too light.", "The remaining notes are on the crystal's structure and ground state.", "The gap in r²SCAN is typically 20 to 30% too narrow, by our tests."], "structure": {"cell": {"a": 3.878, "b": 11.617, "c": 5.583}, "sites": [["Al", "1a", 0, 0, 0], ["Al", "2g", 0, 0.3462, 0.0311], ["Al", "2h", 0.5, 0.1755, 0.5045], ["As", "1c", 0.5, 0, 0.2621], ["As", "2g", 0, 0.178, 0.7641], ["S", "1b", 0, 0.5, 0.8066], ["S", "2h", 0.5, 0.3367, 0.2687]], "relaxed_in": "r²SCAN", "starting_structure": "a calculated one, made by putting other elements into a structure from the Materials Project or the Crystallography Open Database and relaxing it with the learned potential PET-OMat"}, "values": {"electron_mass_mₑ": 0.39, "electron_masses_by_direction_mₑ": {"along a": 0.22, "along c": 0.6, "along b": 0.66}, "electron_density_of_states_mass_mₑ": 0.44, "effective_density_of_conduction_states_at_300_K_per_cm3": 7.4e+18, "conduction_bottom_at": "Γ", "distance_to_the_next_conduction_band_eV": 0.05, "hole_mass_mₑ": 0.42, "hole_masses_by_direction_mₑ": {"along a": 0.17, "along c": 0.92, "along b": "over 50"}, "hole_density_of_states_mass_mₑ": 1.1, "effective_density_of_valence_states_at_300_K_per_cm3": 2.9e+19, "valence_top_at": "Γ", "distance_to_the_next_valence_band_eV": 0.23}, "ground_state": {"method": "r²SCAN", "program": "dft", "energy_above_hull_meV_per_atom": 25, "magnetic_order": "none"}, "notes_on_the_results": {"notes": ["Holes, whose edge lies at Γ: 0.17 mₑ along a, 0.92 along c and 53 along b, with a harmonic mean of 0.42. Their density-of-states mass, with all bands and valleys, is 1.10 mₑ. At the edge's own wavevector, the next band lies 0.33 eV lower. Among the states within 0.1 eV of the edge, that vertical distance falls to about 0.23 eV."]}, "run_times": {"this_property": ["r²SCAN single point with band energies (11 atoms, 32 k-points, bands at 50 k-points): 24 s on 4 vCPUs (AMD EPYC).", "r²SCAN single point with band energies, 5 runs (11 atoms, 32 k-points): from 13 s (bands at 125 k-points) to 21 s (bands at 249 k-points) on 16 vCPUs (AMD EPYC), summing to 79 s.", "BoltzTraP2, band interpolation and Boltzmann transport (11 atoms, 4 bands, 648 irreducible k-points): 17 s on 4 vCPUs (AMD EPYC).", "Together these used 24 vCPU-minutes."]}}